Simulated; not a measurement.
{"formula": "LaLuO3", "space_group": "R-3", "property": "lattice thermal conductivity", "of": {"temperature_K": 300}, "method": {"name": "the phonons' Boltzmann equation with three-phonon, four-phonon and isotope scattering, and wave-like tunnelling between branches, on forces from r²SCAN", "program": "The DFT code, phono3py 4.13 and FourPhonon 1.3, with our own scripts for the force constants", "known_error": "In our test of r²SCAN near 300 K on 44 crystals that are bonded in three dimensions, it lay typically 13% above single crystals' measured values and 50% above polycrystals', and one in ten was off by a factor of 2."}, "notes": ["La and Lu are ordered here on sites with like surroundings, over which a real sample may mix them at random. The conductivity is the ordered model's. Scattering by disorder is left out, so the disordered alloy's may be several times lower, above all where it mixes unlike masses.", "The conductivity is a mean over directions, for the perfect lattice as it is at 0 K, whether or not that survives to this temperature.", "The force constants were fitted to the forces in 142 randomly displaced supercells, with Born charges found by perturbation theory with r²SCAN.", "The strongest bonds set the cubic forces' share, which says little of a loosely held atom.", "The carriers' medians are weighted by the heat that each mode carries, and that of the free path needn't be the product of the other two. These medians follow whichever modes still carry the heat, so more scattering can raise them.", "Branches are counted from the lowest at each wavevector.", "The phonons' mesh has 1,089 wavevectors, and a listed mode's share of the heat is that of all its equivalent wavevectors together. The modes nearest Γ also stand for the longer waves that the mesh misses, so their shares, and those of the lowest frequencies, depend on the mesh.", "Tunnelling between branches is in the conductivity, and is left out of the shares of the heat and of the medians.", "Wavevectors q are in the reciprocal axes of the conventional cell.", "The remaining notes are on the crystal's structure and ground state.", "The gap in r²SCAN is typically 20 to 30% too narrow, by our tests."], "caution": "The crystal's structure or ground state is in some doubt; see the notes after the results.", "values": {"conductivity_W_per_m_K": 6.2, "conductivity_by_axis_W_per_m_K": {"a": 6.6, "b": 6.6, "c": 5.5}, "isotopically_pure_conductivity_W_per_m_K": 6.2, "conductivity_in_100_nm_grains_W_per_m_K": 3.8, "conductivity_by_axis_within_one_100_nm_grain_W_per_m_K": {"a": 4.1, "b": 4.1, "c": 3.4}, "frequency_below_which_heat_is_carried_in_100_nm_grains_cm-1": {"50%": 64, "90%": 163}, "percent_of_heat_by_the_lowest_three_branches_in_100_nm_grains": 63, "lattice_thermal_diffusivity_mm2_per_s": 2.8, "isochoric_heat_capacity_MJ_per_m3_K": 2.26, "heat_carriers": {"median_free_path_nm": 64, "median_speed_km_per_s": 2.4, "median_lifetime_ps": 21, "percent_of_heat_capacity_that_carries_half_the_heat": 0.69}, "frequency_below_which_heat_is_carried_cm-1": {"50%": 47, "90%": 135}, "percent_of_heat_by_frequency_cm-1": {"0 to 20": 8, "20 to 40": 31, "40 to 60": 25, "60 to 80": 12, "80 to 100": 6, "100 to 120": 5, "120 to 140": 4, "140 to 160": 3, "160 to 180": 1, "over 180": 5}, "percent_of_heat_by_branch": {"1": 19, "2": 31, "3": 27, "4": 4, "5": 4, "6": 3, "7 to 30": 13}, "modes_that_carry_the_most_heat": [{"branch": 3, "at": "q = (1/11, 0, 0)", "equivalent_wavevectors": 6, "frequency_cm-1": 33, "speed_km_per_s": 5.4, "lifetime_ps": 62, "percent_of_heat": 7.2}, {"branch": 2, "at": "q = (1/11, 0, 0)", "equivalent_wavevectors": 6, "frequency_cm-1": 17, "speed_km_per_s": 2.9, "lifetime_ps": 140, "percent_of_heat": 4.5}, {"branch": 3, "at": "q = (1/11, 0, 1/3)", "equivalent_wavevectors": 6, "frequency_cm-1": 46, "speed_km_per_s": 4.9, "lifetime_ps": 29, "percent_of_heat": 2.9}, {"branch": 2, "at": "q = (0, 1/11, 1/3)", "equivalent_wavevectors": 6, "frequency_cm-1": 26, "speed_km_per_s": 2.9, "lifetime_ps": 78, "percent_of_heat": 2.7}, {"branch": 2, "at": "q = (1/11, 0, 1/3)", "equivalent_wavevectors": 6, "frequency_cm-1": 24, "speed_km_per_s": 2.5, "lifetime_ps": 90, "percent_of_heat": 2.4}, {"branch": 1, "at": "q = (1/11, 0, 0)", "equivalent_wavevectors": 6, "frequency_cm-1": 13, "speed_km_per_s": 2.3, "lifetime_ps": 110, "percent_of_heat": 2.2}, {"branch": 3, "at": "q = (0, 1/11, 1/3)", "equivalent_wavevectors": 6, "frequency_cm-1": 44, "speed_km_per_s": 4.5, "lifetime_ps": 26, "percent_of_heat": 2.2}, {"branch": 3, "at": "q = (0, 0, 1/3)", "equivalent_wavevectors": 2, "frequency_cm-1": 31, "speed_km_per_s": 4.1, "lifetime_ps": 68, "percent_of_heat": 2.2}], "heat_capacity_weighted_anharmonic_linewidth_percent_of_frequency": 2.7, "cubic_forces_at_classical_thermal_displacements_percent_of_harmonic": 15, "four_phonon_percent_of_heat_carrying_phonons_scattering": 4, "tunnelling_percent_of_conductivity": 5}, "structure": {"cell": {"a": 5.89, "c": 15.474}, "sites": [["La", "6c", 0, 0, 0.1321], ["Lu", "6c", 0, 0, 0.3516], ["O", "18f", 0.0273, 0.3038, 0.2538]], "relaxed_in": "r²SCAN", "starting_structure": "a calculated one from the Open Quantum Materials Database"}, "ground_state": {"method": "r²SCAN", "program": "dft", "energy_above_hull_meV_per_atom": 74, "magnetic_order": "none"}, "notes_on_the_results": {"notes": ["The conductivity would be 4% higher without four-phonon scattering, and unchanged in the relaxation-time approximation.", "Our own correction for the longest sound waves, which phono3py's mesh samples poorly, gives 13% of the conductivity.", "The grains' walls are taken to scatter every phonon. The conductivity in grains includes 0.33 W/(m K) of tunnelling, which was calculated again with the walls' scattering added to the modes' widths. The values by axis within one grain include tunnelling.", "Tunnelling isn't calculated again for the mean values without four-phonon scattering and with one isotope of each element, but is held at 0.33 W/(m K).", "By the fitted force constants, the lowest optical mode at Γ is 111 cm⁻¹, moving the atoms mostly along c, with 60% of its kinetic energy on Lu and 40% on La; and the lowest mode of the waves that double the cell, at q = (1/2, 0, 1/2), is 39 cm⁻¹, moving the atoms mostly perpendicular to c, with 54% of its kinetic energy on La, 25% on Lu and 20% on O. Under 40 cm⁻¹ the fit can be off by tens of cm⁻¹, and can hide a weak instability. A mode can be low because its atoms are heavy, so these shares needn't show which atom is held most loosely.", "A separate calculation of its harmonic spectrum, by frozen waves, found no imaginary mode at its own wavevectors.", "The remaining notes are on the crystal's structure and ground state.", "The crystal lies 74 meV per atom above another structure of this formula, one from the Materials Project in space group Pnma."]}, "run_times": {"this_property": ["Drawing of randomly displaced supercells: 2 s on 4 vCPUs (AMD EPYC).", "r²SCAN single point, 120 runs: from 13 s (30 atoms, 6 k-points) to 35 s (50 atoms, 6 k-points) on 4 vCPUs (AMD EPYC), summing to 48 min.", "r²SCAN single point, 26 runs: from 8 s (50 atoms, 2×2×2 k-mesh) to 17 s (50 atoms, 12 k-points) on 16 vCPUs (AMD EPYC), summing to 5.5 min.", "r²SCAN DFPT permittivity and Born charges with their ground state (10 atoms, 4×4×4 k-mesh, further k-points of its own for the field's response): 12 s on 16 vCPUs (AMD EPYC).", "phono3py and FourPhonon, phonon Boltzmann transport with three-phonon scattering and randomly sampled four-phonon processes, after a fit of force constants to given forces (10 atoms, 1,089 three-phonon q-points): 5.7 min on 16 vCPUs (AMD EPYC).", "Together these used 6.2 vCPU-hours."]}}